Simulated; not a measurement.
{"formula": "Zr2PtAl3", "space_group": "P6_3/mmc", "property": "altermagnetism and spin splitting", "method": {"name": "r²SCAN", "program": "dft", "known_error": "Its classing of a given order agreed with a second analysis for all 137 antiferromagnets in our tests, so it is as sure as the calculated order and structure."}, "notes": ["The values leave out spin–orbit coupling."], "caution": "The crystal's structure or ground state is in some doubt; see the notes after the results.", "values": {"is_altermagnet": false, "largest_spin_moment_within_a_sphere_μB": 0.3, "best_other_order_less_best_altermagnet_meV_per_magnetic_atom": -12}, "structure": {"cell": {"a": 5.327, "c": 8.396}, "sites": [["Zr", "4f", "1/3", "2/3", 0.0676], ["Pt", "2a", 0, 0, 0], ["Al", "6h", 0.831, 0.662, 0.25]], "relaxed_in": "r²SCAN", "starting_structure": "a calculated one from the Alexandria database"}, "ground_state": {"method": "r²SCAN", "program": "dft", "energy_above_hull_meV_per_atom": 0, "magnetic_order": "antiferromagnetic"}, "notes_on_the_results": {"notes": ["In the calculated order, spins are opposed in all of the Zr–Zr pairs at 3.06 Å and in 1/3 at 3.28 Å. The real crystal's pattern can be another.", "It isn't an altermagnet, since a translation takes one spin's atoms to the other's, which makes the two spins' bands the same at every k-point. Of the orders that were searched, the best altermagnet lies 12 meV per Zr higher. That compares the best order of each sort on the structure and k-points of the search's rougher runs, and so leaves out what each gains by relaxing.", "The remaining notes are on the crystal's structure and ground state.", "DFT often gives a metal weak moments that the real one lacks, so this one's may not be real.", "In its magnetic order, a distortion shifts atoms by up to 0.01 Å, which is averaged out in the structure that is given."]}}